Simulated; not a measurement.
{"formula": "CaInMo2O8", "space_group": "I-4", "property": "dielectric response", "method": {"name": "r²SCAN+U (U = 2.7 eV on Mo) finite displacements for the vibrations and the Born charges, by forces and Berry phases, and HSE06 perturbation theory for the electronic permittivity, at 0 K, in its magnetic order and averaged over that order's domains", "program": "dft", "known_error": "In our tests of this method on magnetic insulators in which HSE06 gave a value, most of them with a U, the electronic permittivity was typically 5% from the measured one (12 crystals, whose mean errors reached 10%), and the static one typically 7% (15, many measured at room temperature, whose mean errors reached 21%), but no tested crystal had a moment on a 4d or 5d metal."}, "notes": ["Perturbation theory here doesn't take r²SCAN with spin, so the electronic permittivity is HSE06's, on the same structure.", "The indices and the reflectance, at normal incidence, hold well below the gap and above the vibrations, and the polarisability is by Clausius and Mossotti's relation. A single permittivity is a mean over directions, and the single index and the reflectance follow from the mean electronic permittivity. The principal indices are listed lowest first, and the birefringence is their spread.", "Tensors have x along a and y in the plane of a and b, and a Born tensor is that of the atom at its site's listed position, with a row for each direction of the field. An element's sites are numbered in the structure's order.", "The listed frequencies are harmonic, at Γ and transverse, with each degenerate set given once. Stability away from Γ wasn't calculated.", "The remaining notes are on the crystal's structure and ground state.", "The gap in r²SCAN+U may be too narrow, but a U on Mo or W can also open a gap in a crystal that is really a metal.", "r²SCAN+U can choose the wrong magnetic order, or give one to a crystal that really has none.", "A U can give moments to a compound with one d electron that really has none, as it does the metal SrVO₃, and VO₂, whose ions really pair."], "caution": "Some of these results are doubtful; see the notes after them.", "values": {"static_permittivity": 17.4, "electronic_permittivity": 4.86, "ionic_permittivity": 12.5, "refractive_index": 2.2, "principal_refractive_indices": [2.111, 2.248, 2.248], "birefringence": 0.137, "reflectance_below_the_gap": 0.141, "electronic_polarisability_Å3_per_formula_unit": 19.6, "static_permittivity_tensor": [[18.0, 0, 0], [0, 18.0, 0], [0, 0, 16.0]], "electronic_permittivity_tensor": [[5.05, 0, 0], [0, 5.05, 0], [0, 0, 4.46]], "born_charges_e": [{"site": "Ca", "mean": 2.79, "tensor": [[2.89, 0.1, 0], [-0.1, 2.89, 0], [0, 0, 2.57]]}, {"site": "In", "mean": 4.2, "tensor": [[4.44, 0.23, 0], [-0.23, 4.44, 0], [0, 0, 3.71]]}, {"site": "Mo1", "mean": 5.22, "tensor": [[5.1, -0.35, 0], [0.35, 5.1, 0], [0, 0, 5.45]]}, {"site": "Mo2", "mean": 5.11, "tensor": [[5.08, -0.23, 0], [0.23, 5.08, 0], [0, 0, 5.18]]}, {"site": "O1", "mean": -2.08, "tensor": [[-1.78, -0.84, 0.73], [-0.9, -2.33, 0.79], [0.64, 0.98, -2.12]]}, {"site": "O2", "mean": -2.25, "tensor": [[-2.18, -0.91, -0.73], [-0.97, -2.47, -0.51], [-0.66, -0.69, -2.11]]}], "infrared_active_frequencies_cm-1": [78, 112, 126, 150, 189, 192, 234, 243, 319, 340, 355, 408, 425, 438, 622, 683, 773, 805], "permittivity_that_each_adds": [0.09, 0.13, 4.5, 1.0, 1.51, 0.27, 1.27, 0.6, 0.0, 0.42, 0.55, 0.01, 0.11, 0.23, 0.41, 0.91, 0.37, 0.1], "other_optical_frequencies_cm-1": [212, 261, 346, 477, 762, 871], "highest_polar_longitudinal_frequency_cm-1": 864}, "structure": {"cell": {"a": 5.094, "c": 11.222}, "sites": [["Ca", "2a", 0, 0, 0], ["In", "2c", 0, 0.5, 0.25], ["Mo", "2b", 0, 0, 0.5], ["Mo", "2d", 0, 0.5, 0.75], ["O", "8g", 0.1682, 0.2413, 0.4142], ["O", "8g", 0.186, 0.7572, 0.8302]], "relaxed_in": "r²SCAN+U (U = 2.7 eV on Mo)", "starting_structure": "a calculated one from the Alexandria database"}, "ground_state": {"method": "r²SCAN+U", "program": "dft", "energy_above_hull_meV_per_atom": 60, "magnetic_order": "antiferromagnetic"}, "notes_on_the_results": {"notes": ["Of the 12.5 that the ions add to the mean permittivity, 4.50 comes from the vibration at 126 cm⁻¹ (kinetic energy 53% O, 31% In and 16% Mo), 1.51 from that at 189 cm⁻¹ (53% O, 22% In and 17% Ca) and 1.27 from that at 234 cm⁻¹ (66% Ca and 33% O). The lowest vibration that adds 0.1 or more is at 112 cm⁻¹ (50% Mo, 25% In and 20% O), and adds 0.13. The polar vibrations' mean frequency, weighted by what each adds and taken over inverse squares, is 168 cm⁻¹.", "The lowest optical vibration's kinetic energy is 58% Mo, 28% In and 13% O, and the highest one's 100% O.", "In this method a strain lowers the structure's energy, so it is mechanically unstable, and these values are for it undistorted.", "For comparison, the crystal was relaxed again and calculated wholly in PBEsol, with a U of 4.38 eV on Mo. Its volume there is 1.9% smaller, and its space group is C2. Its gap on the k-mesh is then 1.46 eV. That gives a mean electronic permittivity of 5.57 and a static one of 20.2, with the lowest vibration at 104 cm⁻¹. That relaxation, and any run in PBEsol with phonons or Berry phases, count in this record's times, but not in its values."]}, "run_times": {"this_property": ["r²SCAN+U finite-difference Γ-point phonons with their ground state (24 atoms, 60 k-points, spin-polarised): 34 min on 16 vCPUs (Intel Xeon).", "r²SCAN+U single point with Berry-phase polarisation, 37 runs (24 atoms, 100 k-points, spin-polarised): 34 s to 2.3 min each on 16 vCPUs, summing to 40 min.", "HSE06 single point (24 atoms, 16 k-points, spin-polarised): 4.0 min on 16 vCPUs (Intel Xeon).", "HSE06 DFPT permittivity and Born charges with their ground state (24 atoms, 16 k-points, further k-points of its own for the field's response, spin-polarised): 16 min on 32 vCPUs (Intel Xeon).", "PBEsol+U single point, 4 runs (24 atoms, spin-polarised): from 16 s (3×3×3 k-mesh, light settings) to 72 s (32 k-points) on 4 vCPUs (Intel Xeon), summing to 2.2 min.", "PBEsol+U single point (24 atoms, 150 k-points, spin-polarised): 72 s on 16 vCPUs (Intel Xeon).", "PBEsol+U search for the lowest filling of the orbitals, 2 runs (24 atoms, spin-polarised, light settings): 17 s (12 k-points) and 67 s (8 k-points) on 4 vCPUs (Intel Xeon).", "PBEsol+U relaxation (24 atoms, 32 k-points, spin-polarised, 15 steps): 93 s on 16 vCPUs (Intel Xeon).", "PBEsol+U single point with band energies, 3 runs (24 atoms, 150 k-points, spin-polarised): from 69 s (bands at 17 k-points) to 86 s (bands at 79 k-points) on 16 vCPUs (Intel Xeon), summing to 3.8 min.", "PBEsol+U DFPT Γ-point phonons, permittivity and Born charges with their ground state (24 atoms, 60 k-points, further k-points of its own for the field's response, spin-polarised): 5.6 min on 16 vCPUs (Intel Xeon).", "Together these used 33 vCPU-hours."]}}